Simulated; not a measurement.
{"what": "Modifying a surface, as before an etch: added HF, on bare anatase TiO₂(101)", "coverage": "6 HF molecules in the cell, which is 5.2 per nm², or 1 for each (1×1) cell of the unreconstructed face", "series": "The coverage changes, through 1, 2, 3, 4, 6 and 9 in the cell.", "method": "Plane-wave PAW DFT in our DFT code, with a smooth cutoff centred on 570 eV, a Γ-centred 2×2 mesh, a dipole correction, and Gaussian smearing of 0.02 eV, extrapolated to zero. Slabs and gases were relaxed in r²SCAN+rVV10. RPBE, rev-vdW-DF2 and HSE06 are single points on the r²SCAN+rVV10 structures and lattice, and of those only rev-vdW-DF2 has dispersion. The cell keeps the untreated lattice, so a modified layer can be strained. Energies have no zero-point, thermal or spin–orbit terms, and none is a barrier. Each slab's energy had a search for lower electronic states, spin-polarised ones included (a lighter one in HSE06). Each gas is the lowest of a few shapes, in each functional's own lowest spin, which needn't be the measured ground state.", "starting_surface": "Ti₄₈O₉₆, over 116.0 Å². The slab was cut from the bulk crystal, with 4 corrugated layers, of which the lowest is held. Its back is bare and relaxed.", "search": "Basin hopping with short anneals, on the learned potentials PET-MAD-XS and PET-MAD-S (1.6), which have no spin, tried 18,740 structures, with the added atoms on the surface, in its bonds and beneath it. The lowest structures with other added elements were also tried here, first on a learned potential. The surface's own atoms could move, but none was added or lost. A structure didn't count if a molecule had come off (but for a hydride that hydrogen bonds hold), if two like added atoms had bonded, if one lay among the held atoms, or if it stood over 6 Å above the starting top. DFT calculated 16 of them and relaxed 7, with PET-MAD-S choosing the optimiser's steps. The lowest in this cell needn't be the real surface's form, nor one that it can reach.", "known_errors": "This surface's values haven't been checked against measurements. On elemental metals, r²SCAN+rVV10 overbound 14 measured adatoms by a mean 12% of their bonds (0.41 eV), and RPBE erred by 5%. Against nine measured enthalpies of reactions among main-group gases, the bare electronic energies were off by a mean 2% (0.16 eV) in r²SCAN+rVV10, 8% in RPBE, 5% in rev-vdW-DF2 and 2% in HSE06. Against four of tungsten's fluorides, which also lack spin–orbit coupling, r²SCAN+rVV10 overbound by a mean 7% (0.9 eV). Removal energies haven't been checked against measurements, and aren't etch rates. They can jump by several eV between coverages, with how well the hole heals. Of about 1,600 whose remaining atoms another calculation also reached, a fifth were over 10% lower with the rest in its lowest known form. RPBE's removal energies can be far below the others'. In one test each on Si, TiN and HfO₂, relaxing the slabs in RPBE at its own volume raised them by 1, 5 and 19% (up to 0.65 eV), which closed under a fifth of that difference. A second search, twice as hard and from another seed, ended over 0.05 eV a cell above or below the first in 3 of 78 plain overlayers, and in 33 of 76 rebuilt layers. Those 33 differed by a median 3% of the mean reaction energy (0.04 eV), and four by over 10%. On the same structures and one k-point, VASP differed from our DFT code by a mean 0.7% in both 173 reaction energies (0.01 eV) and 100 removal energies (0.03 eV).", "lowest_structure_in_r²SCAN+rVV10": "The added atoms lie on the surface, and break none of its back bonds. Still whole: 0 of the 6 HF.", "reaction_energies_eV (negative is downhill)": [{"reaction": "HF(g) → HF(surface, split or whole)", "mean_from_the_starting_surface": {"r²SCAN+rVV10": -1.4, "RPBE": -0.78, "rev-vdW-DF2": -1.18, "HSE06": -1.17}, "methods_on_its_sign": "they agree", "mean_from_4_to_6_in_the_cell": {"r²SCAN+rVV10": -1.45, "RPBE": -0.78, "rev-vdW-DF2": -1.21, "HSE06": -1.24}}], "taking_off_an_atom": {"about": "The energy to take one atom of the surface into the gas, alone or with ligands from within 5 Å. PET-MAD-S ranked up to 12 unlike atoms that have enough within that reach, mostly with only their own and the nearest others, and DFT relaxed what the easiest of those left behind. That had no further search, so each value is an upper bound on its reaction's energy in this cell. A lone atom was taken from a modified site. Bonds and moves are net changes, since a like atom can drop into the hole. Only these products were tried.", "from_this_surface": [{"leaves_as": "H₂O(g)", "its_unpaired_electrons_in_r²SCAN+rVV10": 0, "energy_eV": {"r²SCAN+rVV10": 1.47, "RPBE": 0.63, "rev-vdW-DF2": 1.24, "HSE06": 1.26}, "methods_on_the_sign": "they agree", "bonds_cut": {"Ti–O": 2, "O–H": 1}, "net_bonds_gained_by_the_rest": {"Ti–F": 1}, "its_ligands": "It had 1 of its 2 ligands, and took 1 from other atoms.", "atoms_tried": 3, "largest_move_of_the_rest_Å": 2.54}]}, "the_modified_layer": {"about": "All in r²SCAN+rVV10, as means over each group. For the surface's own atoms, two numbers are the values before and after the modification. Bonds are judged by distance. A back bond joins two of the starting surface's atoms, other than H and terminal groups, and counts as broken once it's 25% longer or another atom has gone into it. ICOHP (more negative for a stronger covalent bond, and not a bond energy) and the bond order ICOBI come from our DFT code's own, still provisional projection, and compare only between bonds of the same elements. Bader's charges are left out where their basins are in doubt. Löwdin's depend on the projection, and show only trends.", "added_atoms": [{"atoms": "6 F, bonded to 1 Ti", "height_over_those_Å": 1.72, "Bader_charge_e": -0.64, "Löwdin_charge_e": -0.44, "F–Ti": {"length_Å": 1.794, "ICOHP_eV": -5.79, "ICOBI": 0.84}}, {"atoms": "6 H, bonded to 1 O", "height_over_those_Å": 0.91, "Bader_charge_e": 0.63, "Löwdin_charge_e": 0.44, "H–O": {"length_Å": 0.962, "ICOHP_eV": -9.33, "ICOBI": 0.78}}], "lowest_and_highest_added_atom_over_the_starting_top_Å": [0.97, 1.12], "mean_distance_to_the_nearest_like_added_atom_Å": {"H": 3.77, "F": 3.77}, "the_surface's_atoms": [{"atoms": "6 O, bonded to 1 H of the added atoms", "rise_Å": 0.06, "Bader_charge_e": [-1.04, -1.23], "change_of_Löwdin_charge_e": -0.13, "back_bonds_an_atom": {"before": 2.0, "kept": 2.0}, "kept_back_bonds": {"to": "Ti", "length_Å": [1.829, 1.994], "ICOHP_eV": [-5.92, -3.72], "ICOBI": [0.99, 0.515]}}, {"atoms": "6 Ti, bonded to 1 F of the added atoms", "rise_Å": 0.28, "Bader_charge_e": [2.3, 2.42], "change_of_Löwdin_charge_e": 0.08, "back_bonds_an_atom": {"before": 5.0, "kept": 5.0}, "kept_back_bonds": {"to": "O", "length_Å": [1.912, 1.968], "ICOHP_eV": [-4.78, -3.94], "ICOBI": [0.746, 0.568]}}], "broken_back_bonds_in_the_cell": 0}, "levels_eV": {"about": "The edges are the highest filled and lowest empty levels on the mesh, from the vacuum over the top face. The whole slab's are often states of its untreated back. They are a thin slab's, which may be surface states, and aren't the bulk's ionisation energy or electron affinity.", "edges": {"r²SCAN+rVV10": {"before": {"whole_slab": [-7.74, -5.0]}, "after": {"whole_slab": [-7.85, -5.11]}}, "HSE06": {"before": {"whole_slab": [-8.47, -4.59]}, "after": {"whole_slab": [-8.67, -4.8]}}}, "rise_of_the_vacuum_level_over_the_held_atoms'_potential": {"r²SCAN+rVV10": 0.2, "RPBE": 0.21, "rev-vdW-DF2": 0.13, "HSE06": 0.3}}, "other_structures": {"others_that_r²SCAN+rVV10_relaxed_to_within_0.01_to_0.2_eV_a_cell": 0, "some_with_other_sites_or_bonds (which needn't be the next lowest)": [{"r²SCAN+rVV10_energy_above_this_one_eV_a_cell": 0.23, "added_atoms": "6 H bonded to 1 O; 4 F bonded to 1 Ti; 2 F bonded to 2 Ti. Broken bonds of the surface's own: 4. New ones: 2."}]}, "structure": {"about": "Relaxed in r²SCAN+rVV10, in Cartesian Å, and without its 102 deepest atoms.", "cell": [[11.325, 0.0, 0.0], [0.0, 10.247, 0.0], [0.0, 0.0, 32.0]], "added": ["F 1.89 0.53 15.92", "F 9.44 0.53 15.92", "F 3.77 5.66 15.92", "F 11.32 5.66 15.92", "F 5.66 0.53 15.92", "F 7.55 5.66 15.92", "H 11.32 8.36 15.77", "H 9.44 3.24 15.77", "H 5.66 3.24 15.77", "H 7.54 8.36 15.77", "H 3.77 8.36 15.77", "H 1.89 3.24 15.77"], "others": ["O 5.66 2.94 14.86", "O 9.44 2.94 14.86", "O 11.32 8.06 14.86", "O 1.89 2.94 14.86", "O 3.77 8.06 14.86", "O 7.55 8.06 14.86", "Ti 1.89 1.05 14.20", "Ti 5.66 1.05 14.20", "Ti 3.77 6.18 14.20", "Ti 9.44 1.05 14.20", "Ti 7.55 6.18 14.20", "Ti 11.32 6.18 14.20", "O 9.44 5.84 13.98", "O 3.77 0.72 13.98", "O 7.55 0.72 13.98", "O 1.89 5.84 13.98", "O 11.32 0.72 13.98", "O 5.66 5.84 13.98", "O 11.32 4.40 13.34", "O 5.66 9.52 13.34", "O 1.89 9.52 13.34", "O 7.55 4.40 13.34", "O 9.44 9.52 13.34", "O 3.77 4.40 13.34", "Ti 5.66 4.03 13.19", "Ti 1.89 4.03 13.19", "Ti 3.77 9.15 13.19", "Ti 9.44 4.03 13.19", "Ti 7.55 9.15 13.19", "Ti 11.32 9.15 13.19", "O 1.89 2.20 12.54", "O 5.66 2.20 12.54", "O 3.77 7.32 12.54", "O 9.44 2.20 12.54", "O 7.55 7.32 12.54", "O 11.32 7.32 12.54", "O 1.89 4.34 11.33", "O 5.66 4.34 11.33", "O 9.44 4.34 11.33", "O 11.32 9.47 11.33", "O 3.77 9.47 11.33", "O 7.55 9.47 11.33"]}, "run_times": ["r²SCAN+rVV10 relaxation of the starting surface in our DFT code, with other functionals' single points (144 atoms): 764 s on 16 vCPUs (AMD EPYC).", "r²SCAN+rVV10 relaxations of a gas in our DFT code, with other functionals' single points, 2 runs (2 to 3 atoms): 800 to 1,851 s each on 8 vCPUs (AMD EPYC).", "relaxations with the treatment undone, on the learned potential PET-MAD-S (1.6): 39 s on 16 vCPUs (AMD EPYC).", "HSE06 single points in our DFT code, from r²SCAN+rVV10's states (144 atoms): 64 s on one H100.", "basin hopping on the learned potentials PET-MAD-XS and PET-MAD-S (1.6), 2 runs (156 atoms): 5,020 to 6,357 s each on 16 vCPUs (AMD EPYC, Intel Xeon).", "r²SCAN+rVV10 relaxations of a coverage's candidates in our DFT code, with other functionals' single points (156 atoms): 2,846 s on 16 vCPUs (AMD EPYC).", "relaxations with a learned potential, and not DFT (156 atoms): 2 s on one shared H100.", "r²SCAN+rVV10 relaxations of the surfaces that products leave behind, in our DFT code, with other functionals' single points (153 atoms): 1,521 s on 16 vCPUs (Intel Xeon).", "HSE06 single points in our DFT code, from r²SCAN+rVV10's states (156 atoms): 91 s on one H200."]}